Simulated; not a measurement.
{"formula": "RbRe2O2F9", "space_group": "P2/c", "property": "band gap", "method": {"name": "HSE06, without phonons or spin–orbit coupling", "program": "dft", "known_error": "In our one test on a magnet of a 4d or 5d metal HSE06's gap was about 2 eV wider than the measured one, and in 44 magnetic insulators of 3d metals it missed by 0.7 eV on average."}, "notes": ["The least direct gap is taken within one spin.", "HSE06's band edges were sought on its k-mesh, at points where the ground state's bands lie at or near their edges, and where its own levels pointed to a narrower gap. So a place that symmetry doesn't fix is usually taken from those bands, and is only rough.", "Excitations within a partly filled d shell can absorb light far below this gap.", "Spin–orbit coupling, which is left out, may change this gap.", "An atomic sphere holds only a third to three quarters of a 4d or 5d ion's spin.", "Coordinates of k are in the reciprocal axes of the conventional cell.", "The remaining notes are on the crystal's structure and ground state.", "The magnetic orders were compared without spin–orbit coupling, which is strong on Re, and can change which is lowest.", "r²SCAN+rVV10 can choose the wrong magnetic order, or give one to a crystal that really has none."], "caution": "The crystal's structure or ground state is in some doubt; see the notes after the results.", "values": {"band_gap_eV": 3.13, "gap_type": "between opposite spins", "valence_top_at": "zone-boundary point k = (0.5, 0, 0)", "conduction_bottom_at": "zone-boundary point k = (0, 0.5, 0.5)", "least_direct_gap_eV": 3.19, "least_direct_gap_at": "near k = (0.42, 0.5, −0.42)", "band_gap_with_spin_orbit_eV": null, "sizes_of_the_largest_moments_within_atomic_spheres_μB": {"Re": 0.36}}, "structure": {"cell": {"a": 5.69, "b": 5.08, "c": 14.505, "beta": 106.96}, "sites": [["Rb", "2e", 0, 0.1691, 0.25], ["Re", "4g", 0.3558, 0.2553, 0.6058], ["O", "4g", 0.2414, 0.3802, 0.4965], ["F", "2f", 0.5, 0.8975, 0.25], ["F", "4g", 0.1147, 0.3634, 0.6633], ["F", "4g", 0.2009, 0.0754, 0.0908], ["F", "4g", 0.3597, 0.0875, 0.9051], ["F", "4g", 0.4427, 0.4634, 0.3353]], "relaxed_in": "r²SCAN+rVV10", "starting_structure": "a guess, made by putting other elements into another crystal's structure, and relaxing or resizing it with learned potentials"}, "ground_state": {"method": "r²SCAN+rVV10", "program": "dft", "energy_above_hull_meV_per_atom": 0, "band_gap_eV": 1.65, "band_gap_with_spin_orbit_eV": 1.49, "magnetic_order": "ferrimagnetic", "kind_of_order_is_decided_in_this_method": false}, "notes_on_the_results": {"notes": ["The valence top is in the majority spin, and the conduction bottom in the other.", "HSE06 with spin–orbit coupling isn't set up here for magnets. The change that the coupling makes in r²SCAN+rVV10 would leave a gap of 2.97 eV, but what it does to this partly filled shell there needn't hold in HSE06.", "The remaining notes are on the crystal's structure and ground state.", "The magnetic order is undecided, since the lowest states are too close to rank with confidence.", "The gap depends on the order: in r²SCAN+rVV10 and on the same k-points, another state, with opposed spins and no net moment, has a gap that is 0.05 eV wider."]}, "run_times": {"this_property": ["HSE06 single point with band energies (28 atoms, 18 k-points, bands at 9 k-points, spin-polarised): 81 s on 16 vCPUs (Intel Xeon)."]}}